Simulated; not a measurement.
{"material": "amorphous Si₅₃H₃₇O₁₀ at 1.941 g/cm³", "family": "covalent amorphous films", "design": {"base": "Si", "second": "O", "second_percent": 10, "third": "H", "third_percent": 37, "fourth": null, "fourth_percent": 0, "packing": 90}, "nominal_atomic_percent": {"H": 37.0, "O": 10.0, "Si": 53.0}, "method": "One cell of this glass, which learned potentials quenched from the melt and DFT then relaxed. One cell's values scatter about the glass's. Springs hindered gas molecules from forming while it was hot, and O from bonding to C or H. The density is an input. So fast a quench leaves far more dangling bonds than a real film has, and the composition may really crystallise or unmix. VASP then calculated the cells in r²SCAN+rVV10 at one k-point, without spin. A cell counts as relaxed if no force is over 0.15 eV/Å. A learned potential proposes how the ions follow a strain or a field, and directions in which it slides are pinned. That can leave one cell's modulus a fifth too high. The moduli are Voigt's averages, an upper bound. Neighbours are counted within 0.4 Å of the sum of their covalent radii but not across four-membered rings, and their means are over the atoms other than hydrogen. The mean bond length averages each kind of bond's median, and leaves out bonds to hydrogen. The formation energy is from the elements' crystals and molecules, whose runs had their own cutoff and k-meshes, with no correction. The electrons' responses are plain r²SCAN's. The spectrum is of independent electrons on a finer mesh, with the empty bands raised by HSE06's shift. The index is at 633 nm, from ε∞ in a finite field, with that spectrum's dispersion. A defect's absorption can pull a cell's index below √ε∞.", "check_against_measurements": {"summary": "Against measurements on deposited films, at their measured densities, this method's mean error, and its root-mean-square error in a change, were: Young's modulus 15% high and 31% (9 cases, and 4 with no value); index 31% high and 76% (10 cases, and 7 with no value); dielectric constant κ 4% low and 23% (13 cases, and 1 with no value). Over amorphous materials of all sorts, they were 1% high and 2% for 50 bond lengths, and 1% high and 13% for 53 coordination numbers. The index did no better than predicting no change. No formation energy or thermal conductivity was compared.", "properties": {"Young's modulus": {"bar": "missed, with an error in a change of 31%, against a bar of 22% and 143% for predicting no change", "least_change_taken_as_resolved": "37%"}, "dielectric constant κ": {"bar": "missed, with an error in a change of 23%, against a bar of 15% and 40% for predicting no change", "least_change_taken_as_resolved": "27%"}, "mean bond length": {"bar": "missed, with an error in a change of 2.7% among films, against a bar of 2% and 22% for predicting no change", "least_change_taken_as_resolved": "4%"}, "mean coordination number": {"bar": "missed, with an error in a change of 13% (15% among films), against a bar of 10% and 69% for predicting no change", "least_change_taken_as_resolved": "17%"}}, "failed": {"refractive index": "an error in a change of 76%, against a bar of 3.5% and 18% for predicting no change"}}, "atoms_in_the_cell": {"H": 50, "O": 13, "Si": 71}, "density_g_per_cm3": 1.941, "youngs_modulus_gpa": 48.67, "mean_coordination": 3.655, "mean_bond_length_angstrom": 2.19, "formation_energy_ev_per_atom": -0.265, "pressure_gpa": 2.252, "static_dielectric_constant": 8.975, "refractive_index": 2.836, "bulk_modulus_gpa": 34.211, "shear_modulus_gpa": 19.269, "electronic_dielectric_constant": 6.954, "hse06_gap_between_levels_at_gamma_ev": 0.956, "failures": [], "structure_from_the_learned_potential": {"cubic_cell_side_angstrom": 12.444, "positions_angstrom": {"H": [[2.253, 8.688, 3.425], [1.489, 4.754, 11.066], [2.725, 7.63, 10.671], [1.861, 3.759, 3.757], [8.415, 9.713, 10.282], [8.84, 9.331, 4.528], [2.16, 6.051, 2.629], [12.078, 2.646, 7.323], [2.216, 10.536, 4.442], [9.971, 9.153, 8.308], [10.878, 6.606, 1.422], [6.941, 7.506, 11.451], [4.46, 11.883, 8.335], [11.617, 4.789, 1.595], [0.354, 8.161, 10.265], [11.715, 4.134, 9.215], [12.16, 5.896, 3.437], [0.727, 11.476, 5.427], [9.473, 7.566, 10.188], [2.3, 6.453, 7.048], [8.434, 4.046, 10.282], [5.7, 4.907, 7.109], [5.939, 0.729, 9.613], [4.639, 2.295, 6.458], [4.933, 7.199, 7.225], [10.92, 8.277, 4.082], [5.099, 2.481, 10.297], [7.898, 8.011, 8.841], [5.717, 12.252, 3.119], [6.026, 10.797, 9.864], [8.077, 11.769, 8.669], [9.969, 5.186, 2.55], [0.308, 6.235, 8.497], [4.022, 9.494, 1.195], [1.52, 8.973, 12.078], [0.261, 5.605, 6.077], [1.47, 4.531, 8.166], [3.982, 4.804, 4.073], [5.666, 9.224, 8.243], [7.959, 5.819, 1.632], [12.353, 7.743, 6.837], [4.322, 2.81, 3.184], [6.004, 1.282, 5.242], [6.647, 3.249, 8.451], [6.322, 11.328, 7.726], [8.37, 8.481, 1.35], [5.23, 6.31, 5.105], [1.588, 7.259, 4.912], [5.936, 9.476, 12.3], [8.048, 4.213, 4.047]], "O": [[3.623, 4.4, 9.444], [10.363, 5.652, 7.79], [5.5, 6.404, 2.587], [10.058, 6.437, 4.659], [8.808, 7.86, 6.467], [9.059, 3.361, 7.73], [5.189, 8.558, 3.969], [7.781, 5.519, 8.571], [7.457, 7.066, 4.275], [4.578, 11.037, 4.838], [6.896, 10.505, 3.519], [8.305, 5.321, 6.101], [6.476, 9.611, 5.94]], "Si": [[8.632, 6.731, 5.341], [2.996, 2.525, 0.282], [0.42, 9.063, 7.297], [11.702, 2.395, 9.725], [3.209, 2.689, 6.405], [11.177, 7.565, 0.335], [1.465, 1.883, 9.569], [6.475, 1.123, 0.463], [7.354, 10.557, 7.007], [2.564, 3.589, 8.496], [10.738, 12.387, 6.673], [8.503, 10.648, 3.934], [2.782, 4.322, 4.779], [9.552, 9.211, 0.802], [8.11, 0.134, 11.539], [12.269, 3.619, 0.977], [5.075, 2.571, 11.779], [6.282, 4.878, 8.478], [1.857, 0.805, 5.863], [7.839, 2.24, 7.789], [3.053, 11.105, 5.519], [0.143, 11.983, 0.035], [0.164, 9.465, 9.573], [1.116, 9.302, 2.696], [9.515, 1.454, 0.35], [3.672, 10.91, 0.895], [3.555, 1.802, 2.403], [11.578, 9.564, 3.836], [1.668, 0.834, 3.341], [1.859, 0.879, 11.593], [2.429, 6.344, 1.194], [10.806, 3.02, 11.746], [1.6, 11.377, 1.841], [8.928, 4.97, 7.545], [7.758, 4.686, 0.698], [5.656, 8.057, 11.969], [10.2, 10.767, 2.407], [8.569, 0.577, 9.303], [1.1, 0.082, 8.184], [8.62, 8.788, 7.815], [12.18, 1.988, 2.672], [8.527, 2.819, 3.935], [5.015, 0.085, 1.874], [4.501, 8.337, 8.077], [11.037, 0.313, 1.559], [4.778, 5.359, 10.121], [1.64, 6.064, 5.78], [5.842, 7.064, 4.015], [1.766, 4.443, 0.06], [5.621, 4.758, 12.231], [2.732, 9.639, 7.359], [10.834, 5.312, 3.739], [5.117, 11.946, 9.664], [7.945, 2.549, 1.663], [11.999, 1.813, 6.068], [9.093, 10.464, 11.375], [2.089, 10.721, 9.337], [10.892, 3.015, 4.346], [7.423, 1.564, 5.565], [11.274, 11.033, 10.665], [11.488, 5.676, 9.001], [9.227, 4.641, 11.389], [10.368, 6.569, 10.824], [0.972, 8.113, 0.712], [5.756, 9.963, 4.547], [3.356, 11.611, 11.119], [4.783, 6.489, 1.099], [8.625, 12.061, 5.764], [12.004, 10.638, 5.843], [10.921, 0.301, 8.999], [4.147, 7.59, 10.237]]}}, "structure_relaxed_by_dft": {"cubic_cell_side_angstrom": 12.444, "positions_angstrom": {"H": [[2.354, 8.734, 3.375], [1.46, 4.711, 11.271], [2.754, 7.504, 10.67], [1.726, 3.694, 3.831], [8.386, 9.71, 10.296], [9.043, 9.344, 4.624], [2.196, 6.207, 2.736], [11.076, 3.248, 8.668], [2.376, 10.541, 4.491], [9.988, 9.095, 8.363], [10.988, 6.611, 1.441], [6.963, 7.465, 11.436], [4.477, 12.085, 8.293], [11.376, 4.668, 1.591], [0.488, 8.248, 10.173], [12.35, 4.855, 9.568], [12.122, 5.717, 3.413], [0.741, 11.61, 5.114], [9.218, 7.608, 10.442], [2.248, 6.618, 6.93], [8.641, 3.947, 10.24], [5.85, 4.834, 6.98], [5.993, 0.735, 9.71], [4.901, 2.811, 6.424], [4.886, 7.076, 7.218], [11.006, 8.259, 4.12], [4.806, 2.412, 10.295], [7.88, 7.989, 8.864], [5.908, 12.142, 3.039], [5.925, 10.783, 9.788], [7.907, 11.67, 8.727], [9.844, 5.285, 2.538], [12.4, 6.872, 8.319], [3.945, 9.506, 1.121], [1.603, 9.012, 12.057], [0.168, 5.659, 6.134], [1.502, 4.623, 7.998], [3.798, 4.855, 3.961], [5.728, 9.089, 8.194], [7.951, 5.839, 1.487], [12.442, 7.98, 6.637], [4.347, 2.81, 3.216], [5.796, 1.015, 5.305], [6.547, 3.146, 8.462], [6.254, 11.169, 7.601], [8.428, 8.424, 1.379], [5.307, 6.054, 5.035], [1.395, 7.241, 4.768], [5.965, 9.446, 12.341], [7.675, 4.192, 4.064]], "O": [[3.517, 4.465, 9.489], [10.421, 5.399, 7.907], [5.594, 6.241, 2.524], [10.118, 6.467, 4.667], [8.85, 7.788, 6.532], [8.941, 3.21, 7.611], [5.253, 8.359, 3.944], [7.802, 5.374, 8.567], [7.513, 6.974, 4.299], [4.795, 10.876, 4.689], [7.051, 10.26, 3.413], [8.423, 5.255, 6.103], [6.619, 9.443, 5.867]], "Si": [[8.694, 6.689, 5.375], [2.933, 2.477, 0.41], [0.502, 9.256, 7.21], [11.614, 2.296, 9.665], [3.412, 2.821, 6.398], [11.233, 7.567, 0.333], [1.41, 1.895, 9.427], [6.403, 1.111, 0.397], [7.375, 10.486, 6.936], [2.533, 3.656, 8.448], [10.749, 0.076, 6.623], [8.604, 10.579, 3.921], [2.673, 4.353, 4.777], [9.587, 9.178, 0.805], [8.127, 0.129, 11.564], [12.23, 3.552, 1.138], [4.948, 2.557, 11.769], [6.293, 4.786, 8.393], [2.456, 0.713, 5.914], [7.749, 2.09, 7.718], [3.359, 11.034, 5.48], [0.146, 12.069, 0.05], [0.264, 9.564, 9.516], [1.177, 9.332, 2.692], [9.5, 1.474, 0.391], [3.637, 10.945, 0.878], [3.567, 1.742, 2.523], [11.645, 9.554, 3.848], [1.664, 0.841, 3.561], [1.825, 0.956, 11.515], [2.457, 6.383, 1.283], [10.905, 2.946, 11.776], [1.593, 11.448, 1.892], [8.975, 4.833, 7.555], [7.763, 4.667, 0.595], [5.688, 8.033, 11.974], [10.279, 10.727, 2.384], [8.498, 0.477, 9.291], [1.232, 0.162, 7.9], [8.636, 8.754, 7.848], [12.092, 1.952, 2.899], [8.222, 2.818, 3.909], [5.049, 0.045, 1.902], [4.516, 8.256, 8.055], [11.024, 0.329, 1.613], [4.786, 5.344, 10.052], [1.52, 6.123, 5.735], [5.913, 6.866, 3.979], [1.733, 4.432, 0.269], [5.619, 4.719, 12.142], [2.848, 9.655, 7.318], [10.74, 5.274, 3.718], [5.094, 12.008, 9.649], [7.837, 2.547, 1.608], [11.796, 2.166, 6.247], [9.109, 10.441, 11.38], [2.17, 10.842, 9.216], [10.559, 3.02, 4.429], [7.21, 1.425, 5.499], [11.302, 11.025, 10.672], [11.513, 5.952, 9.032], [9.352, 4.597, 11.38], [10.282, 6.659, 10.847], [1.03, 8.159, 0.687], [5.912, 9.743, 4.453], [3.336, 11.682, 11.097], [4.821, 6.435, 1.07], [8.61, 12.05, 5.726], [12.087, 10.833, 5.748], [10.833, 0.224, 8.983], [4.177, 7.577, 10.238]]}}, "run_times": ["melt and quenches on learned NEPs in LAMMPS, and an anneal on PET-MAD-S 1.6, 6 runs (134 to 136 atoms): 7,243 to 13,864 s each on 4 vCPUs (AMD EPYC).", "r²SCAN+rVV10 relaxation in VASP, 6 runs (134 to 136 atoms): 436 to 3,044 s each on 16 vCPUs (AMD EPYC, Intel Xeon).", "r²SCAN response to a field in VASP, with no result: 148 s on 16 vCPUs (AMD EPYC).", "r²SCAN+rVV10 elastic constants in VASP, 6 runs (134 to 136 atoms): 1,384 to 2,061 s each on 16 vCPUs (AMD EPYC, Intel Xeon).", "HSE06 levels in VASP, 4 runs (134 to 136 atoms): 183 to 653 s each on 16 vCPUs (AMD EPYC).", "r²SCAN optical spectrum in VASP, 4 runs (134 to 136 atoms): 710 to 1,501 s each on 16 vCPUs (AMD EPYC).", "r²SCAN response to a field in VASP, 3 runs (134 to 136 atoms): 1,586 to 4,143 s each on 16 vCPUs (AMD EPYC).", "r²SCAN+rVV10 force constants in VASP, 3 runs (134 to 136 atoms): 741 to 1,419 s each on 16 vCPUs (AMD EPYC)."]}